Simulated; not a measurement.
{"formula": "K3NpCl7", "space_group": "Cm", "property": "Bader charges", "method": {"name": "r²SCAN+U (U = 1 eV on Np), with Bader's analysis of the density", "program": "our DFT code", "known_error": "In our tests on over 100 crystals, our DFT code's and VASP's mean charges of an element differed by 0.01 e in the median, and by about 0.3 e at most, in perchlorates, where our DFT code's match a calculation with all the electrons."}, "notes": ["Sites are numbered by element in the order of the structure's list, and are given only where an element's atoms differ by 0.05 e or more.", "A Bader charge is not an oxidation state: in a salt it's usually smaller, and in an alloy it also counts how the atoms share the space.", "Our own script averages the atoms' charges, and gives any maximum of the density on a bond between two like atoms of a non-metal or metalloid to those atoms.", "The values leave out spin–orbit coupling.", "The remaining notes are on the crystal's structure and ground state.", "The ground state's moments on neptunium are the spins alone, without the orbital moments that spin–orbit coupling brings. The real moments on neptunium, and their order, may be quite different, or they may vanish.", "r²SCAN+U can choose the wrong magnetic order, or give one to a crystal that really has none."], "caution": "The crystal's structure or ground state is in some doubt; see the notes after the results.", "structure": {"cell": {"a": 10.506, "b": 9.816, "c": 8.304, "beta": 123.74}, "sites": [["K", "2a", 0, 0, 0], ["K", "4b", 0.0083, 0.2688, 0.5226], ["Np", "2a", 0.4515, 0, 0.9815], ["Cl", "2a", 0.127, 0, 0.7433], ["Cl", "2a", 0.3516, 0, 0.2217], ["Cl", "2a", 0.6461, 0, 0.8682], ["Cl", "4b", 0.1355, 0.3135, 0.2407], ["Cl", "4b", 0.362, 0.227, 0.7617]], "relaxed_in": "r²SCAN+U (U = 1 eV on Np)", "starting_structure": "a calculated one from the Alexandria database"}, "values": {"mean_charges_e": {"K": 0.88, "Np": 2.4, "Cl": -0.72}, "charges_of_unlike_sites_e": {"Cl1": -0.76, "Cl2": -0.73, "Cl3": -0.71, "Cl4": -0.7, "Cl5": -0.71}, "mean_basin_volumes_Å3": {"K": 21.6, "Np": 18.5, "Cl": 33.8}}, "ground_state": {"method": "r²SCAN+U", "program": "our DFT code", "energy_above_hull_meV_per_atom": 29, "magnetic_order": "ferromagnetic", "kind_of_order_is_decided_in_this_method": false}, "notes_on_the_results": {"notes": ["The basins leave out 10% of the cell, where the density is under 0.001 electrons per bohr³.", "The remaining notes are on the crystal's structure and ground state.", "The magnetic order is undecided, since the lowest states are too close to rank with confidence. The spins lie 7.2 Å or more apart and hardly couple, so they would be paramagnetic at all but the lowest temperatures."]}, "run_times": {"this_property": ["Our DFT code, r²SCAN+U single point with Bader charges (11 atoms, 128 k-points, spin-polarised): 88 s on 16 vCPUs (Intel Xeon)."]}}